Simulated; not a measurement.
{"formula": "Ba2(CN2)ICl", "space_group": "Cm", "property": "band gap", "method": {"name": "HSE06, without phonons or spin–orbit coupling, but for the values that name the coupling", "program": "dft"}, "notes": ["The change that spin–orbit coupling makes to the gap is from HSE06 made self-consistent with it.", "Coordinates of k are in the reciprocal axes of the conventional cell."], "caution": "The crystal's structure or ground state is in some doubt; see the notes after the results.", "values": {"band_gap_eV": 5.07, "gap_type": "indirect", "valence_top_at": "zone-boundary point k = (1, 0, −0.5)", "conduction_bottom_at": "Γ", "least_direct_gap_eV": 5.27, "least_direct_gap_at": "Γ", "band_gap_with_spin_orbit_eV": 5.03, "least_direct_gap_with_spin_orbit_eV": 5.2}, "structure": {"cell": {"a": 10.032, "b": 4.619, "c": 8.652, "beta": 95.56}, "sites": [["Ba", "2a", 0, 0, 0], ["Ba", "2a", 0.3596, 0, 0.6082], ["C", "2a", 0.6756, 0, 0.8165], ["N", "2a", 0.5617, 0, 0.8588], ["N", "2a", 0.7894, 0, 0.7748], ["I", "2a", 0.3173, 0, 0.1973], ["Cl", "2a", 0.051, 0, 0.5297]], "relaxed_in": "r²SCAN+rVV10", "starting_structure": "a calculated one from the Open Quantum Materials Database"}, "ground_state": {"method": "r²SCAN+rVV10", "program": "dft", "energy_above_hull_meV_per_atom": 45, "band_gap_eV": 4.3, "band_gap_with_spin_orbit_eV": 4.28, "magnetic_order": "none"}, "notes_on_the_results": {"notes": ["The remaining notes are on the crystal's structure and ground state.", "The crystal's relaxation moved far from the starting structure."], "on_the_method": {"known_error": "In our tests on ten ionic halides to which it gave 4 to 6 eV, HSE06 was 1.1 to 2.6 eV narrower than the measured band gap."}}, "run_times": {"this_property": ["HSE06 single point with band energies, 2 runs (7 atoms): 9 s (24 k-points, bands at 1 k-point) and 12 s (30 k-points, bands at 7 k-points) on 16 vCPUs (Intel Xeon).", "HSE06+SOC single point with band energies (7 atoms, 24 k-points, bands at 1 k-point): 37 s on 16 vCPUs (Intel Xeon).", "Together these used 15 vCPU-minutes."]}}